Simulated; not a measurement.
{"formula": "MnCo6Al5", "space_group": "Cmmm", "property": "shifts of the vibrations at Γ with pressure", "method": {"name": "harmonic modes at Γ, from force constants by displacements in r²SCAN, in cells with 2% less and more volume, with the shape and atoms relaxed, in the same magnetic order", "program": "The DFT code, with our own scripts for the modes and their slopes", "known_error": "In our only test on a metal, Sb, the slope was nearly twice the measured one, while in 14 insulators without moments, half of 62 measured slopes, all under 10 cm⁻¹ per GPa, were met within 0.4."}, "notes": ["A Grüneisen parameter is −d ln ν/d ln V, and a slope is that times the frequency over the bulk modulus, both at zero pressure and 0 K.", "In our tests, two codes' Grüneisen parameters differed by up to 0.15 for lines above 170 cm⁻¹, and mostly by up to 0.4 for those from 90 to 150, and none under 90 was compared. For a line near 90 cm⁻¹ that pressure softens fast, they were −5.9 and −4.4.", "In our tests on 20 non-magnetic metals in r²SCAN, 1.5 times the k-points along each axis changed the highest line's Grüneisen parameter by 3% or less in 18, and by 10 and 14% in the other two.", "The k-points can move a metal's low modes far: in our tests a denser mesh raised one by half in one metal, and made a large imaginary one real in another.", "The remaining notes are on the crystal's structure and ground state.", "r²SCAN puts the magnetic metals Cr, Fe and Co too low in energy beside many of their compounds, so one that has been made can seem unstable, most of all where that element is among its competing phases.", "r²SCAN can give a metal moments that are too large, or that the real one lacks, and can choose the wrong order."], "caution": "Some of these results are doubtful; see the notes after them.", "structure": {"cell": {"a": 4.037, "b": 12.124, "c": 5.604}, "sites": [["Mn", "2a", 0, 0, 0], ["Co", "4l", 0, 0.5, 0.2526], ["Co", "8n", 0, 0.1671, 0.2502], ["Al", "2d", 0, 0, 0.5], ["Al", "4i", 0, 0.3349, 0], ["Al", "4j", 0, 0.3329, 0.5]], "relaxed_in": "r²SCAN", "starting_structure": "a calculated one from the Alexandria database"}, "values": {"highest_mode_slope_cm-1_per_GPa": 3.5, "highest_mode_gruneisen_parameter": 1.52, "least_gruneisen_parameter_of_modes_from_50_cm-1": 1.46, "modes": [{"frequency_cm-1": 145, "symmetry": "B3u", "allowed_in": "infrared", "gruneisen_parameter": 1.6, "slope_cm-1_per_GPa": 1.3, "kinetic_energy_and_motion": "Co 69%, Al 17%"}, {"frequency_cm-1": 156, "symmetry": "B1g", "allowed_in": "Raman", "gruneisen_parameter": 1.7, "slope_cm-1_per_GPa": 1.5, "kinetic_energy_and_motion": "Co 74%, Al 26%"}, {"frequency_cm-1": 206, "symmetry": "B1u", "allowed_in": "infrared", "gruneisen_parameter": 1.46, "slope_cm-1_per_GPa": 1.7, "kinetic_energy_and_motion": "Co 75%, Mn 16%"}, {"frequency_cm-1": 209, "symmetry": "B3g", "allowed_in": "Raman", "gruneisen_parameter": 1.66, "slope_cm-1_per_GPa": 1.9, "kinetic_energy_and_motion": "Co 93%"}, {"frequency_cm-1": 217, "symmetry": "B2u", "allowed_in": "infrared", "gruneisen_parameter": 1.67, "slope_cm-1_per_GPa": 2.0, "kinetic_energy_and_motion": "Co 68%, Mn 27%"}, {"frequency_cm-1": 217, "symmetry": "B2g", "allowed_in": "Raman", "gruneisen_parameter": 1.61, "slope_cm-1_per_GPa": 1.9, "kinetic_energy_and_motion": "Co 100%"}, {"frequency_cm-1": 220, "symmetry": "Ag", "allowed_in": "Raman", "gruneisen_parameter": 1.73, "slope_cm-1_per_GPa": 2.1, "kinetic_energy_and_motion": "Co 89%"}, {"frequency_cm-1": 221, "symmetry": "B2u", "allowed_in": "infrared", "gruneisen_parameter": 1.63, "slope_cm-1_per_GPa": 2.0, "kinetic_energy_and_motion": "Co 87%"}, {"frequency_cm-1": 222, "symmetry": "B3g", "allowed_in": "Raman", "gruneisen_parameter": 1.48, "slope_cm-1_per_GPa": 1.8, "kinetic_energy_and_motion": "Co 97%"}, {"frequency_cm-1": 227, "symmetry": "B1u", "allowed_in": "infrared", "gruneisen_parameter": 1.65, "slope_cm-1_per_GPa": 2.1, "kinetic_energy_and_motion": "Co 85%"}, {"frequency_cm-1": 229, "symmetry": "B3g", "allowed_in": "Raman", "gruneisen_parameter": 1.59, "slope_cm-1_per_GPa": 2.0, "kinetic_energy_and_motion": "Co 90%"}, {"frequency_cm-1": 231, "symmetry": "Ag", "allowed_in": "Raman", "gruneisen_parameter": 1.76, "slope_cm-1_per_GPa": 2.3, "kinetic_energy_and_motion": "Co 85%, Al 15%"}, {"frequency_cm-1": 233, "symmetry": "B2g", "allowed_in": "Raman", "gruneisen_parameter": 1.86, "slope_cm-1_per_GPa": 2.4, "kinetic_energy_and_motion": "Co 100%"}, {"frequency_cm-1": 239, "symmetry": "Au", "allowed_in": "neither Raman nor infrared", "gruneisen_parameter": 1.95, "slope_cm-1_per_GPa": 2.6, "kinetic_energy_and_motion": "Co 100%"}, {"frequency_cm-1": 254, "symmetry": "Ag", "allowed_in": "Raman", "gruneisen_parameter": 1.77, "slope_cm-1_per_GPa": 2.5, "kinetic_energy_and_motion": "Co 100%"}, {"frequency_cm-1": 261, "symmetry": "B1u", "allowed_in": "infrared", "gruneisen_parameter": 1.56, "slope_cm-1_per_GPa": 2.3, "kinetic_energy_and_motion": "Mn 50%, Co 32%, Al 18%"}, {"frequency_cm-1": 266, "symmetry": "B3u", "allowed_in": "infrared", "gruneisen_parameter": 1.64, "slope_cm-1_per_GPa": 2.5, "kinetic_energy_and_motion": "Mn 66%, Al 21%"}, {"frequency_cm-1": 270, "symmetry": "B2u", "allowed_in": "infrared", "gruneisen_parameter": 1.68, "slope_cm-1_per_GPa": 2.5, "kinetic_energy_and_motion": "Mn 49%, Al 27%, Co 24%"}, {"frequency_cm-1": 298, "symmetry": "B3g", "allowed_in": "Raman", "gruneisen_parameter": 1.54, "slope_cm-1_per_GPa": 2.6, "kinetic_energy_and_motion": "Al 90%"}, {"frequency_cm-1": 316, "symmetry": "B3u", "allowed_in": "infrared", "gruneisen_parameter": 1.57, "slope_cm-1_per_GPa": 2.8, "kinetic_energy_and_motion": "Al 87%"}, {"frequency_cm-1": 323, "symmetry": "B2u", "allowed_in": "infrared", "gruneisen_parameter": 1.63, "slope_cm-1_per_GPa": 3.0, "kinetic_energy_and_motion": "Al 71%, Co 17%"}, {"frequency_cm-1": 330, "symmetry": "B1u", "allowed_in": "infrared", "gruneisen_parameter": 1.66, "slope_cm-1_per_GPa": 3.1, "kinetic_energy_and_motion": "Al 65%, Co 29%"}, {"frequency_cm-1": 345, "symmetry": "B2u", "allowed_in": "infrared", "gruneisen_parameter": 1.74, "slope_cm-1_per_GPa": 3.4, "kinetic_energy_and_motion": "Al 73%, Co 27%"}, {"frequency_cm-1": 347, "symmetry": "B1g", "allowed_in": "Raman", "gruneisen_parameter": 1.6, "slope_cm-1_per_GPa": 3.1, "kinetic_energy_and_motion": "Al 100%"}, {"frequency_cm-1": 347, "symmetry": "B3u", "allowed_in": "infrared", "gruneisen_parameter": 1.67, "slope_cm-1_per_GPa": 3.2, "kinetic_energy_and_motion": "Al 73%, Co 27%"}, {"frequency_cm-1": 358, "symmetry": "B1u", "allowed_in": "infrared", "gruneisen_parameter": 1.67, "slope_cm-1_per_GPa": 3.4, "kinetic_energy_and_motion": "Al 78%"}, {"frequency_cm-1": 360, "symmetry": "Ag", "allowed_in": "Raman", "gruneisen_parameter": 1.78, "slope_cm-1_per_GPa": 3.6, "kinetic_energy_and_motion": "Al 84%, Co 16%"}, {"frequency_cm-1": 367, "symmetry": "B2u", "allowed_in": "infrared", "gruneisen_parameter": 1.73, "slope_cm-1_per_GPa": 3.6, "kinetic_energy_and_motion": "Al 87%"}, {"frequency_cm-1": 370, "symmetry": "Ag", "allowed_in": "Raman", "gruneisen_parameter": 1.75, "slope_cm-1_per_GPa": 3.6, "kinetic_energy_and_motion": "Al 90%"}, {"frequency_cm-1": 379, "symmetry": "B1g", "allowed_in": "Raman", "gruneisen_parameter": 1.83, "slope_cm-1_per_GPa": 3.9, "kinetic_energy_and_motion": "Al 74%, Co 26%"}, {"frequency_cm-1": 382, "symmetry": "B3u", "allowed_in": "infrared", "gruneisen_parameter": 1.62, "slope_cm-1_per_GPa": 3.5, "kinetic_energy_and_motion": "Al 78%, Co 21%"}, {"frequency_cm-1": 392, "symmetry": "B3g", "allowed_in": "Raman", "gruneisen_parameter": 1.57, "slope_cm-1_per_GPa": 3.5, "kinetic_energy_and_motion": "Al 90%"}, {"frequency_cm-1": 410, "symmetry": "B1u", "allowed_in": "infrared", "gruneisen_parameter": 1.52, "slope_cm-1_per_GPa": 3.5, "kinetic_energy_and_motion": "Al 98%"}], "bulk_modulus_GPa": 178, "percent_change_of_axes_for_1_percent_of_volume": {"a": 0.35, "b": 0.35, "c": 0.3}}, "ground_state": {"method": "r²SCAN", "program": "dft", "energy_above_hull_meV_per_atom": 16, "magnetic_order": "antiferromagnetic"}, "notes_on_the_results": {"notes": ["If it's really a metal, free electrons largely hide the infrared lines.", "A separate calculation of its harmonic spectrum, by frozen waves, found no imaginary mode at its own wavevectors."]}, "run_times": {"this_property": ["r²SCAN relaxation in a fixed cell, 6 runs (24 atoms, 288 k-points, spin-polarised): from 43 s to 2.4 min (both of those: 3 steps) on 16 vCPUs, summing to 10 min.", "r²SCAN finite-difference Γ-point phonons with their ground state, 3 runs (24 atoms, 288 k-points, spin-polarised): 96 min to 1.9 h each on 16 vCPUs (Intel Xeon), summing to 5.1 h.", "Together these used 85 vCPU-hours."]}}